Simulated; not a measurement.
{"formula": "CaTiPd6", "space_group": "P4/mmm", "property": "relaxed structure and formation energy", "method": {"name": "r²SCAN", "program": "dft", "known_error": "On alloys and other crystals with few anions or none in our tests, it missed measured formation enthalpies by 0.05 eV per atom and volumes by 1.5% on average. Its competing phases and elements may have used any of our builds. Put on one zero, their energies agreed within 0.13 meV per atom in nine of ten, but about one magnetic run in fifty ended in another state."}, "notes": ["A learned potential took the relaxation's first steps, and DFT finished it. No distortion of lower symmetry was looked for, except any that an order of spins or orbitals brings, so the crystal may be unstable against one.", "The hull is built from a list of measured and predicted phases of these elements, in the same method. Most of those were relaxed by a learned potential and then loosely by DFT, which in a few left the potential's cell as it was.", "In our tests the cohesive energies of 22 transition metals missed by 0.4 eV per atom on average, and a compound carries its elements' errors in proportion.", "The states at the Fermi level are averaged over about 0.1 eV.", "A label such as Pd1 counts that element's sites, in the structure's order.", "Our list of phases has no other structure of this formula, so none was compared."], "values": {"formation_energy_eV_per_atom": -0.601, "energy_above_hull_meV_per_atom": 16, "cohesive_energy_eV_per_atom": 4.52, "band_gap_eV": 0.0, "states_at_fermi_level_per_eV_per_atom": 0.61, "unenhanced_sommerfeld_coefficient_mJ_per_K2_per_mol_of_atoms": 1.43, "density_g_per_cm3": 9.47, "volume_Å3_per_atom": 15.92, "magnetic_order": "none", "dimensions_of_bonding": 3, "is_polar": false, "nearest_neighbours_Å": {"Pd–Pd": 2.71, "Ti–Pd": 2.71, "Ca–Pd": 2.83}, "neighbours": {"Ca": "12 Pd (4 at 2.83 and 8 at 2.94 Å) [cuboctahedron]", "Ti": "12 Pd (8 at 2.71 and 4 at 2.83 Å) [cuboctahedron]", "Pd1": "4 Ca at 2.83 Å and 8 Pd at 2.94 Å [cuboctahedron]", "Pd2": "8 Pd at 2.71 Å and 4 Ti at 2.83 Å [cuboctahedron]", "Pd3": "2 Ti at 2.71 Å, 8 Pd (2 at 2.71, 4 at 2.83 and 2 at 2.94 Å) and 2 Ca at 2.94 Å [cuboctahedron]"}, "shortest_distances_of_other_pairs_Å": {"Ca–Ti": 3.98}, "lowest_mixture_of_other_formulas": [{"formula": "CaPd2", "space_group": "Fd-3m", "share_of_atoms": 0.375, "formation_energy_eV_per_atom": -0.716, "structure_is_from": "the Materials Project"}, {"formula": "TiPd5", "space_group": "Cmmm", "share_of_atoms": 0.375, "formation_energy_eV_per_atom": -0.491, "structure_is_by_analogy": true}, {"formula": "TiPd3", "space_group": "P6_3/mmc", "share_of_atoms": 0.25, "formation_energy_eV_per_atom": -0.658, "structure_is_from": "the Materials Project"}], "energy_above_that_mixture_meV_per_atom": 16}, "structure": {"cell": {"a": 4, "c": 7.959}, "sites": [["Ca", "1a", 0, 0, 0], ["Ti", "1b", 0, 0, 0.5], ["Pd", "1c", 0.5, 0.5, 0], ["Pd", "1d", 0.5, 0.5, 0.5], ["Pd", "4i", 0, 0.5, 0.2702]], "relaxed_in": "r²SCAN", "before_relaxation": {"source": "a calculated one, made by putting other elements into a structure from the Materials Project or the Crystallography Open Database and relaxing it with the learned potential PET-OMat", "space_group": "P4/mmm", "cell": {"a": 4.028, "c": 8.041}, "sites": [["Ca", "1a", 0, 0, 0], ["Ti", "1b", 0, 0, 0.5], ["Pd", "1c", 0.5, 0.5, 0], ["Pd", "1d", 0.5, 0.5, 0.5], ["Pd", "4i", 0, 0.5, 0.2701]]}}, "notes_on_the_results": {"notes": ["The formation energy is relative to fcc Ca, ω-Ti (lower in r²SCAN than its usual form) and fcc Pd (ferromagnetic in r²SCAN, unlike the real metal; the moments lower that metal by about 10 meV per Pd atom).", "No lower state came from starting with parallel or opposed spins."]}, "run_times": {"relaxation_and_ground_state": ["The learned potential PET-MAD, first guess at the structure, which DFT may not use (8 atoms): 15 s on 4 vCPUs (AMD EPYC).", "r²SCAN single point, 8 runs: from 6 s (8 atoms, 294 k-points, light settings) to 27 s (16 atoms, 147 k-points, spin-polarised, light settings) on 4 vCPUs, summing to 94 s.", "r²SCAN single point, 2 runs (spin-polarised, light settings): 3 s (8 atoms, 294 k-points) and 3 s (16 atoms, 150 k-points) on one H100 GPU.", "r²SCAN single point, 2 runs (16 atoms, spin-polarised, light settings): 7 s (196 k-points) and 12 s (150 k-points) on 16 vCPUs.", "r²SCAN relaxation, 2 runs (8 atoms): 7 s (294 k-points, 5 steps) and 18 s (648 k-points, 4 steps) on 4 vCPUs.", "r²SCAN single point with band energies (8 atoms, 384 k-points, bands at 160 k-points): 3 s on one H100 GPU.", "Together these used 14 vCPU-minutes and 8 s of an H100."]}}